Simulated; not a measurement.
{"formula": "BaZnP2O7", "space_group": "P-1", "property": "effective masses", "method": {"name": "r²SCAN without spin–orbit coupling or phonons, as the bare bands' conductivity masses, averaged over each edge's carriers at 300 K", "program": "The DFT code and BoltzTraP2 26.3.1"}, "notes": ["A carrier's mass is the harmonic mean over directions.", "The distance to the next band is the least at one k-point, among the states within 0.1 eV of the edge.", "The remaining notes are on the crystal's structure and ground state.", "The gap in r²SCAN is typically 20 to 30% too narrow, by our tests."], "caution": "Some of these results are doubtful; see the notes after them.", "values": {"electron_mass_mₑ": 0.55, "electron_masses_by_direction_mₑ": {"at 2° from a": 0.44, "at 8° from b": 0.58, "at 7° from the normal to the ab plane": 0.69}, "electron_density_of_states_mass_mₑ": 0.55, "effective_density_of_conduction_states_at_300_K_per_cm3": 1e+19, "conduction_bottom_at": "Γ", "distance_to_the_next_conduction_band_eV": 1.41, "hole_mass_mₑ": 8.3, "hole_masses_by_direction_mₑ": {"at 27° from a": 4.6, "at 27° from the normal to the ac plane": 7.9, "at 6° from the normal to the ab plane": 47}, "hole_density_of_states_mass_mₑ": 8.0, "effective_density_of_valence_states_at_300_K_per_cm3": 5.7e+20, "valence_top_at": "Γ", "distance_to_the_next_valence_band_eV": 0.05}, "structure": {"cell": {"a": 5.311, "b": 7.36, "c": 7.595, "alpha": 102.57, "beta": 92.53, "gamma": 94.12}, "sites": [["Ba", "2i", 0.2015, 0.2766, 0.4318], ["Zn", "2i", 0.2006, 0.1119, 0.8947], ["P", "2i", 0.2974, 0.7689, 0.2854], ["P", "2i", 0.2947, 0.6888, 0.8997], ["O", "2i", 0.0678, 0.8856, 0.2974], ["O", "2i", 0.1112, 0.8449, 0.9061], ["O", "2i", 0.2146, 0.522, 0.7532], ["O", "2i", 0.2702, 0.6275, 0.0899], ["O", "2i", 0.2954, 0.6519, 0.4257], ["O", "2i", 0.4315, 0.2313, 0.1034], ["O", "2i", 0.4557, 0.1088, 0.7034]], "relaxed_in": "r²SCAN", "starting_structure": "a measured one from the Crystallography Open Database"}, "ground_state": {"method": "r²SCAN", "program": "dft", "energy_above_hull_meV_per_atom": 0, "magnetic_order": "none"}, "notes_on_the_results": {"on_the_method": {"known_error": "We have no test on bands as narrow as its holes', whose masses depend strongly on the functional, and whose real carriers often hop as small polarons, while in our tests the electrons' masses of 12 semiconductors were 8% off HSE06's."}}, "run_times": {"this_property": ["r²SCAN single point with band energies, 5 runs (22 atoms, 36 k-points): from 14 s (bands at 100 k-points) to 49 s (bands at 320 k-points) on 16 vCPUs, summing to 2.8 min.", "BoltzTraP2, band interpolation and Boltzmann transport (22 atoms, 6 bands, 626 irreducible k-points): 5 s on 4 vCPUs (AMD EPYC).", "Together these used 46 vCPU-minutes."]}}